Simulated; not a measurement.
{"property": "adsorption energy", "adsorbate": "SnCl4", "adsorbate_name": "tin tetrachloride", "adsorbate_formula": "Cl4Sn", "surface": "bare NiSi(010), in the setting Pnma, whose b is the shortest axis", "series": ["Adsorption of the compounds MCl4 on bare NiSi(010), in the setting Pnma, whose b is the shortest axis, changing the central atom M", "Adsorption of SnCl4 on bare silicides and aluminides, changing the compound"], "definition": "The energy of the slab with one adsorbate, less those of the relaxed clean slab and the free adsorbate, so that a negative one means binding. It has no zero-point, thermal or spin–orbit term.", "method": "Plane-wave PAW DFT, with a dipole correction and Gaussian smearing of 0.2 eV, extrapolated to none. r²SCAN+rVV10 relaxed the slabs at a cutoff of 570 eV with a shifted 2×2 mesh, and their energies are single points with a shifted 3×3 mesh. rev-vdW-DF2 and vdW-DF2 each relaxed the lowest structure and its references again, with no search of its own (so a looser form may be lower in it) and with the slab scaled to its own lattice, at 510 eV (570 for vdW-DF2). The free adsorbate is in a box, at Γ with 0.01 eV of smearing. The DFT code's cutoffs are the middle of a smooth edge, and its single points have its search for lower electronic states. The slab's runs have no spin.", "slab": "The slab was cut from the bulk crystal, with 5 atomic layers. The lowest 2 are held at the bulk's places. Its cell has 40 Ni and 40 Si, and one adsorbate on one side, which is 0.89 per nm².", "search": "The learned potential PET-MAD with D3 and another learned potential proposed poses from 208 starts and 48 further moves. DFT took a few steps in 12 trials, and went on to relax 3. The search was for the whole molecule, and didn't look for its reactions, whose products may lie much lower. Starts were put in contact, so a barrier may lie between the gas and a structure here.", "known_errors": "This sort of face wasn't checked against measurements. On others r²SCAN+rVV10 mostly bound small adsorbates too strongly, with mean errors of 23% for atoms, radicals and CO on bare metals, 31% for other molecules there and 41% on bare conducting compounds. Against the RPA on its own structures, on Cu, Ru, Mo and TiN, r²SCAN+rVV10 bound molecules more strongly by 0.42 eV on average (44%, in 38 cases), and atoms and radicals by 0.45 eV (12%, in 17). rev-vdW-DF2 did so by 21% and 13%. In 70 random cases, two searches that were at least as thorough as this one differed by over 0.05 eV in five (by up to 1.2 eV, or about 50%), and in a sixth only one of them found a minimum with the molecule whole. So a lower structure is missed in a few per cent or more. In 25 cases, 1.3 to 2 times the area moved the energy by 0.02 eV on average (1%), and 0.19 at most. On ten metallic faces two more held layers moved CO's and O's energies by 0.06 eV on average (2%), and by 0.13 at most.", "notes": ["This five-layer slab takes a (1×2) distortion of up to 0.5 Å, which is calculated and not a measured one, and an adsorbate can change it.", "The energies here count from a higher, metastable form."], "doubts": ["Some of these results are doubtful; see the notes after them."], "adsorption_energy_eV": {"r²SCAN+rVV10": -3.7, "rev-vdW-DF2": -3.48, "vdW-DF2": null}, "why_null": {"vdW-DF2": "It didn't keep this form in that functional. It is split into Cl2Sn (bonded to the surface's Ni) and 2 × Cl (bonded to the surface's Si). Within the adsorbate 2 Sn–Cl bonds opened."}, "agreement": "The 2 functionals agree on the sign. They span 0.22 eV, or 6% of r²SCAN+rVV10's value.", "lower_product_from_another_start": {"about": "So in r²SCAN+rVV10 the whole adsorbate is at best metastable. The barrier to this wasn't calculated and may be high, and other products may lie lower.", "binding": "It is split into Cl2Sn (bonded to the surface's Ni and Si) and 2 × Cl (bonded to the surface's Si). Within the adsorbate 2 Sn–Cl bonds opened.", "energy_from_the_same_zero_eV": {"r²SCAN+rVV10": -4.3, "rev-vdW-DF2": null, "vdW-DF2": null}, "why_null": {"rev-vdW-DF2": "In that functional the slab distorted far from the adsorbate, so its energy isn't that of binding alone.", "vdW-DF2": "In that functional the slab distorted far from the adsorbate, so its energy isn't that of binding alone."}}, "in_r²SCAN+rVV10": {"geometry": {"about": "A bond here is a distance within 0.4 Å of the sum of two covalent radii, or 0.3 Å with H.", "binding": "2 of its Cl are each bonded to 1 Si of the surface; 1 of its Cl is bonded to 1 Ni of the surface; its Sn is bonded to 1 Si of the surface.", "bonds_to_the_surface": {"adsorbate Cl (which had bonds to 1 Sn) to surface Si": {"ang": [2.2, 2.21], "bond_index_ICOBI": [0.66, 0.64]}, "adsorbate Cl (which had bonds to 1 Sn) to surface Ni": {"ang": [2.33], "bond_index_ICOBI": [0.21]}, "adsorbate Sn (which had bonds to 4 Cl) to surface Si": {"ang": [2.74], "bond_index_ICOBI": [0.61]}}, "height_of_its_lowest_Cl_over_the_outermost_Ni_and_Si_ang": 2.05, "its_most_changed_bonds_free_and_adsorbed_ang": {"Sn–Cl": [[2.295, 2.797], [2.295, 2.785], [2.295, 2.471], [2.295, 2.346]]}, "largest_move_in_the_slab_but_for_H_ang": {"Ni": 0.22}, "shortest_distance_to_its_periodic_images_ang": 4.71}, "parts_of_the_energy_eV": {"straining_the_slab": 0.19, "straining_the_adsorbate": 3.63, "between_its_periodic_images_without_the_slab": -0.02, "joining_the_two_in_those_shapes": -7.5}, "rVV10's_term_within_the_whole_eV": -0.59, "bader_charges_e": {"net_on_the_adsorbate's_atoms": -1.28, "at_its_closest_bonds_before_and_after": {"surface Ni": [-0.53, -0.28], "adsorbate Cl (which had bonds to 1 Sn)": [-0.52, -0.74], "adsorbate Sn (which had bonds to 4 Cl)": [2.08, 1.32], "surface Si": [0.27, 0.73]}}, "dipole_of_the_free_adsorbate_debye": 0.0, "work_function_clean_and_covered_eV": [4.81, 5.2], "d_band_centre_of_the_clean_site_from_the_fermi_level_eV": {"Ni": -1.97}, "vibrations": {"about": "Harmonic and unscaled. The slab is fixed but for atoms bonded to the adsorbate (unless 6.5 or more times as heavy as their partner), so some modes are partly the slab's. The zero-point change is with all of it fixed. The adsorbed list has only modes with over 12% of their kinetic energy on the adsorbate, so it may lack the Si–Cl and Si–Sn stretching against the surface, in which mostly the slab's lighter atom moves. Modes against the surface are rough, and those under 100 cm⁻¹ aren't listed.", "free_per_cm": [398, 396, 396, 359, 123, 122, 122], "adsorbed_per_cm": [397, 386, 356, 302, 272, 256, 242, 209, 177, 166, 164, 154, 152, 142, 112, 110], "change_of_zero_point_energy_on_adsorption_eV": 0.01}, "other_relaxed_structures": [{"binding": "2 of its Cl are each bonded to 1 Ni of the surface; 1 of its Cl is bonded to 1 Si of the surface; its Sn is bonded to 1 Si of the surface.", "closest_bonds": ["adsorbate Cl (which had bonds to 1 Sn) to surface Ni, 2.30 Å", "adsorbate Cl (which had bonds to 1 Sn) to surface Ni, 2.30 Å"], "energy_from_the_same_zero_eV": -3.27}], "structure": {"about": "In Å, from the slab's nearest atom, with z along the outward normal.", "cell_ang": [[10.179, 0.0, 0.0], [0.0, 11.095, 0.0], [0.0, 0.0, 28.0]], "adsorbate": ["Sn 2.89 -1.28 2.25", "Cl 5.62 -0.82 1.96", "Cl 2.95 1.18 2.38", "Cl 0.15 -0.78 2.05", "Cl 2.90 -1.80 4.54"], "nearest_atoms_of_the_slab": ["Si 0.00 0.00 0.00", "Si 5.15 0.04 -0.02", "Ni 3.42 1.54 0.12", "Si 2.56 -2.72 -0.05", "Ni 0.89 2.24 -0.20", "Si 7.66 -2.75 -0.14", "Ni 6.09 -1.63 -1.50", "Ni -1.67 1.50 -0.08", "Si 2.67 3.76 -0.15", "Ni 1.01 -1.60 -1.45", "Ni 3.56 -1.05 -1.42", "Ni 6.02 2.23 -0.22", "Ni -1.54 -1.06 -1.42"]}}, "as_the_other_functionals_relaxed_it": {"rev-vdW-DF2": {"lattice_longer_by_percent": 0.9, "binding": "1 of its Cl is bonded to 1 Ni of the surface; 2 of its Cl are each bonded to 1 Si of the surface; its Sn is bonded to 1 Si of the surface. Within the slab 4 Ni–Si bonds formed.", "bond_from_its_Cl_to_Ni_ang": 2.33, "clean_slab's_largest_move_from_r²SCAN+rVV10's_scaled_one_ang": 0.5}}, "orbital_levels_from_the_vacuum_eV": {"about": "An empty level within 1.2 eV of the vacuum is left out.", "r²SCAN+rVV10": {"free_adsorbate": {"highest_filled": -8.68, "lowest_empty": -3.93}}}, "notes_on_the_results": {"doubts": ["In rev-vdW-DF2 an atom of the slab far from the adsorbate moved by 0.5 Å, so that value may depend on the size of the cell, and compare two forms of the slab.", "It counts as whole, but has 2 Sn–Cl bonds stretched by over 18%, and so has gone part of the way to a reaction."]}, "runs_below": "They are those on the slab with its adsorbate, and any that ran out of memory. The references' had like inputs, and are left out with their warnings. The first steps were stopped after six on purpose, which the DFT code can call a failure.", "run_times": ["relaxations with a learned potential, and not DFT (85 atoms): 22 s on one shared H100.", "search for poses with the learned potential PET-MAD-S 1.6.0 and D3 (85 atoms): 856 s on 16 vCPUs (Intel Xeon).", "r²SCAN+rVV10 first steps from several poses in the DFT code, 4 runs (85 atoms): 265 to 1,858 s each on 8 vCPUs (AMD EPYC, Intel Xeon).", "r²SCAN+rVV10 relaxation (85 atoms): 227 s on 8 vCPUs (Intel Xeon).", "r²SCAN+rVV10 forces at displaced structures, for vibrations, in the DFT code (85 atoms): 5,961 s on 8 vCPUs (Intel Xeon).", "run in the DFT code that needed more memory: 392 s on 8 vCPUs (AMD EPYC).", "r²SCAN+rVV10 single point (85 atoms): 676 s on 16 vCPUs (Intel Xeon).", "r²SCAN+rVV10 single point, 2 runs (85 atoms): 256 to 293 s each on 8 vCPUs (AMD EPYC).", "rev-vdW-DF2 relaxation, 2 runs (85 atoms): 148 to 483 s each on 8 vCPUs (AMD EPYC, Intel Xeon).", "rev-vdW-DF2 single point, 2 runs (85 atoms): 116 to 149 s each on 8 vCPUs (Intel Xeon).", "vdW-DF2 relaxation, 2 runs (85 atoms): 294 to 645 s each on 8 vCPUs (Intel Xeon).", "vdW-DF2 single point, 2 runs (85 atoms): 103 to 123 s each on 8 vCPUs (AMD EPYC, Intel Xeon)."]}